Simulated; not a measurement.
{"formula": "Mg6GeO8", "space_group": "Fm-3m", "property": "elastic stiffness", "method": {"name": "r²SCAN, from the stresses under strains of about 1% with the atoms relaxed, at 0 K", "program": "dft", "known_error": "In our tests of r²SCAN on semiconductors and insulators without moments, the bulk modulus was typically 6% from the measured one (167 crystals), and the shear modulus 4%, mostly too high (57)."}, "notes": ["The constants are the independent ones, in Voigt's notation.", "The first three moduli are a polycrystal's, as Hill's means of Reuss's and Voigt's bounds, and they give the sound speeds and the Debye temperature. The hydrostatic bulk modulus is a single crystal's, in the limit of zero pressure. The minimum conductivity is Cahill's estimate of what vibrations alone would carry in the same solid fully disordered, at high temperature, and isn't the crystal's.", "An elastically stable crystal can still have unstable vibrations.", "The remaining notes are on the crystal's structure and ground state.", "The gap in r²SCAN is typically 20 to 30% too narrow, by our tests."], "structure": {"cell": {"a": 8.387}, "sites": [["Mg", "24d", 0, 0.25, 0.25], ["Ge", "4a", 0, 0, 0], ["O", "8c", 0.25, 0.25, 0.25], ["O", "24e", 0.2274, 0, 0]], "relaxed_in": "r²SCAN", "starting_structure": "a calculated one from the Alexandria database"}, "values": {"bulk_modulus_GPa": 151, "shear_modulus_GPa": 113, "young_modulus_GPa": 272, "poisson_ratio": 0.2, "elastically_stable": true, "elastic_constants_GPa": {"C11": 274, "C12": 90.1, "C44": 130}, "density_g_per_cm3": 3.9, "hydrostatic_bulk_modulus_GPa": 151, "bulk_modulus_bounds_GPa": [151, 151], "shear_modulus_bounds_GPa": [111, 115], "universal_anisotropy_index": 0.15, "bulk_over_shear_modulus": 1.34, "young_moduli_along_x_y_z_GPa": [229, 229, 229], "linear_compressibilities_along_x_y_z_per_TPa": [2.2, 2.2, 2.2], "longitudinal_sound_speed_km_per_s": 8.8, "transverse_sound_speed_km_per_s": 5.38, "mean_sound_speed_km_per_s": 5.94, "debye_temperature_K": 826, "minimum_lattice_thermal_conductivity_W_per_m_K": 2.4}, "ground_state": {"method": "r²SCAN", "program": "dft", "energy_above_hull_meV_per_atom": 11, "magnetic_order": "none"}, "run_times": {"this_property": ["r²SCAN relaxation in a fixed cell for the elastic constants, 2 runs (15 atoms, 5×5×5 k-mesh): 7 s (4 steps) and 26 s (5 steps) on 16 vCPUs (AMD EPYC)."]}}